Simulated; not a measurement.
{"formula": "Cu3N", "space_group": "Pm-3m", "property": "point defect", "of": {"defect": "Zn on Cu's site"}, "method": {"name": "r²SCAN supercell at one k-point, searched from several starting structures in PBEsol, corrected for its size, and set against HSE06's band edges", "program": "VASP 6.6.1, with our DFT code for the band edges and the permittivity, and pydefect 0.10.1 for the correction", "known_error": "Twenty donors' levels were 0.15 eV from measured ones on average, but the seven deeper than 0.1 eV were 0.4 off and the worst 1.4; formation energies were 0.5 eV off for Schottky and Frenkel pairs, nearly all in halides, and a like calculation of neutral oxygen vacancies was 0.8 eV off."}, "notes": ["Charges from +1 to −1 were calculated, in a supercell of 64 atoms whose images lie 10.7 Å apart. There, at one mean-value k-point, away from Γ, VASP relaxed nine defect structures with PBEsol, and then, with r²SCAN, the best at each charge that the defect held. A relaxation stops, often at its first step in the second functional, once it is predicted to gain under 4 meV more in the first or 8 meV in the second, and that gain is counted. One that runs out of steps may have up to 50 meV left. The size correction (after Kumagai and Oba) uses a static permittivity of 12.9.", "Aligned by the mean electrostatic potential, HSE06's valence-band top lies 0.70 eV below r²SCAN's, and its conduction-band bottom 0.09 eV below r²SCAN's, whose gap is 0.25 eV with the supercell's settings. Unless it is said below, a deep level stays put while those edges move, so its depth changes by that edge's shift.", "Only the nearest neighbours are listed, so longer bonds may be left out."], "caution": "Some of these results are doubtful; see the notes after them.", "values": {"host_band_gap_eV": 0.87, "stable_charges": [1, 0], "transition_levels": [{"charges": "+1/0", "above_valence_band_eV": 0.85, "below_conduction_band_eV": 0.02, "kind": "shallow donor"}], "formation_energy_with_fermi_level_at_valence_band_top_eV": {"+1": -0.1, "0": 0.75, "-1": 1.99}, "formation_energy_with_fermi_level_in_mid_gap_eV": 0.33, "growth_for_these_energies": {"chemical_potentials_from_elements_at_0_K_eV": {"Zn": -0.3, "Cu": 0.0}, "in_equilibrium_with": ["the phases into which the crystal would decompose, in its place", "elemental Cu", "solid Cu₃Zn (structure by analogy)"]}}, "structure": {"cell": {"a": 3.788}, "sites": [["Cu", "3c", 0, 0.5, 0.5], ["N", "1b", 0.5, 0.5, 0.5]], "relaxed_in": "r²SCAN", "starting_structure": "a measured one from the Crystallography Open Database"}, "ground_state": {"method": "r²SCAN", "program": "our DFT code", "energy_above_hull_meV_per_atom": 242, "magnetic_order": "none"}, "notes_on_the_results": {"notes": ["The level (+1/0) is shallow: no deeper state of its electron was found by a search that began in PBEsol, and a hydrogen-like model with a calculated band mass of 0.22 free-electron masses binds it by roughly 0.018 eV. No negative state was found to be stable in the gap (though the crossing (+1/−1) lies only 0.18 eV inside the conduction band).", "At a charge of +1, it has 2 N at 1.91 Å, where Cu had 2 N at 1.89 Å.", "At a charge of −1 it or the atoms near it can rearrange, but the best such structure that was found misses being stable by 0.38 eV where it comes nearest: it has 11 Cu at 2.59 to 2.72 Å, where Cu had 2 N at 1.89 Å and 4 Cu at 2.68 Å (of which 2 N are now 3.28 Å away), and lies 2.6 Å off the site.", "By these energies the crystal can't form from N₂ at 1000 K and 1 bar (−1.03 eV for N), so, of the growths that its competing phases allow, the one that needs the least of that gas is taken, whether or not it is the best. These energies put the crystal 238 meV per atom above its competing phases of other formulas, so it is taken as level with them, which narrows the chemical potentials' range or fixes them.", "With the Fermi level less than 0.10 eV above the valence-band top its energy is below zero, so it would form until it had pushed the Fermi level back. No growth is in equilibrium with so unstable a crystal. Its own atoms' chemical potentials are on average 0.24 eV higher than those that are used, and one element's may be several times that, which would shift the formation energies, but not the levels.", "The remaining notes are on the crystal's structure and ground state.", "Learned potentials relaxed some other structures of this formula and put them higher, and DFT didn't calculate them, so one may still be lower.", "In r²SCAN, a gap as narrow as this crystal's is often half the real one, or less."]}, "run_times": {"this_property": ["Our DFT code, r²SCAN single point (4 atoms, 256 k-points): 4 s on 4 vCPUs (AMD EPYC).", "Our DFT code, HSE06 single point with band energies (4 atoms, 256 k-points, bands at 1 k-point): 12 s on 16 vCPUs (AMD EPYC).", "Our DFT code, HSE06 single point (4 atoms, 256 k-points): 6 s on 16 vCPUs (AMD EPYC).", "Our DFT code, r²SCAN single point with band energies (4 atoms, 500 k-points, bands at 4 k-points): 5 s on 4 vCPUs (AMD EPYC).", "Our DFT code, r²SCAN DFPT Γ-point phonons, permittivity and Born charges with their ground state (4 atoms, 500 k-points, 5,324-point k-mesh for the density and further k-points of its own for the field's response): 89 s on 4 vCPUs (Intel Xeon).", "pydefect, finite-size charge corrections, 9 runs: 3 to 4 s each on 4 vCPUs (AMD EPYC), summing to 28 s.", "Its runs, timed or not, include those on the perfect crystal, and any on an element, but not those behind its hull of competing phases."]}}